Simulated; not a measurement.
{"formula": "ScCuGa2", "space_group": "Pnma", "property": "electric field gradients and quadrupole couplings", "method": {"name": "r²SCAN", "program": "dft", "known_error": "In our tests on 74 crystals, 83 quadrupole couplings of various elements lay typically 10% from the measured ones, and within 25% four times in five, though small ones can be far off."}, "notes": ["The gradients are for atoms at rest. Vzz is the tensor's principal value of largest size. A coupling is the size of eQVzz/h, for the isotope's tabulated quadrupole moment Q (Stone, IAEA, INDC(NDS)-0833, 2021). A site's number counts its element's sites in the structure's order."], "caution": "Some of these results are doubtful; see the notes after them.", "values": {"sites": {"Sc": {"Vzz_1e21_V_per_m2": 0.42, "asymmetry": 0.25, "isotope": "45Sc", "quadrupole_coupling_size_MHz": 2.24, "highest_NQR_line_MHz": 0.476}, "Cu": {"Vzz_1e21_V_per_m2": 0.73, "asymmetry": 0.95, "Vzz_axis": "at 38° to its shortest bond (to Ga)", "isotope": "63Cu", "quadrupole_coupling_size_MHz": 3.91, "highest_NQR_line_MHz": 2.23}, "Ga1": {"Vzz_1e21_V_per_m2": 1.89, "asymmetry": 0.49, "isotope": "69Ga", "quadrupole_coupling_size_MHz": 7.83, "highest_NQR_line_MHz": 4.07}, "Ga2": {"Vzz_1e21_V_per_m2": 3.16, "asymmetry": 0.62, "isotope": "69Ga", "quadrupole_coupling_size_MHz": 13.1, "highest_NQR_line_MHz": 6.94}}}, "structure": {"cell": {"a": 6.38, "b": 4.114, "c": 9.7}, "sites": [["Sc", "4c", 0.2444, 0.25, 0.1665], ["Cu", "4c", 0.4442, 0.25, 0.901], ["Ga", "4c", 0.0612, 0.25, 0.8409], ["Ga", "4c", 0.2691, 0.25, 0.4597]], "relaxed_in": "r²SCAN", "starting_structure": "a calculated one from the Alexandria database"}, "ground_state": {"method": "r²SCAN", "program": "dft", "energy_above_hull_meV_per_atom": 0, "magnetic_order": "none"}, "notes_on_the_results": {"notes": ["By Löwdin's projections, Cu's d orbitals hold 9.69 electrons, and dxy + dx²−y² − (dxz + dyz)/2 − dz² is 0.00, with z along the axis of Vzz. These counts move charge from anions to cations, so they compare only between sites with like neighbours, and to about 0.03 electron. A positive imbalance makes Vzz more positive, but uneven p orbitals, which aren't counted, often outweigh it.", "At Sc, Ga1 and Ga2, a coarser mesh of k-points may change the gradient by up to a quarter, or by 0.04 × 10²¹ V/m² where it is small.", "Where the asymmetry is near 1, Vzz's sign and axis say little."]}, "run_times": {"this_property": ["r²SCAN single point with electric field gradients, 2 runs (16 atoms): 13 s (360 k-points) and 44 s (770 k-points) on 16 vCPUs (Intel Xeon).", "r²SCAN single point (16 atoms, 360 k-points): 35 s on 16 vCPUs (Intel Xeon).", "Together these used 25 vCPU-minutes."]}}